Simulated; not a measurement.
{"material": "MgLa on SiGe(001)", "family": "metallic compounds on silicon and germanium", "design": {"semiconductor": "SiGe", "face": "(001)", "contact": "MgLa"}, "name": "MgLa on SiGe(001)", "semiconductor": "SiGe", "semiconductor_face": "(001)", "contact": "MgLa", "contact_structure": "relaxed from COD 1523871", "contact_space_group": "Pm-3m", "spin": "none, so any magnetic order is left out", "terminating_element": null, "segregated_element": null, "method": "Periodic cells of alternating semiconductor and contact, each with two interfaces and its own orientation of the contact, which takes the strain. The learned potential PET-MAD chose each cell's endings and arrangement. Our DFT code then relaxed all but the semiconductor's middle in r²SCAN (PAW, 480 eV). A barrier joins r²SCAN's Fermi level to the bulk's HSE06 band edges through the electrostatic potential in that middle, with spin–orbit coupling in the valence edge. It and the interface energy are means of the cell's two interfaces. The interface energy is against the bulk semiconductor and the strained contact, whose strain energy is the learned potential's, at the chemical potentials given, which are in the middle of any range that is left free, and against the pure element for any added atoms. That with no reservoir has each cell at the potentials that favour it least, of those that the two crystals allow. A relaxation has settled once its forces are under 0.12 eV/Å and the next step promises under 0.03 eV, or once they are under 0.35 eV/Å and two steps have gained under 0.03 eV.", "check_against_measurements": {"summary": "This method failed its comparison with measurements on such contacts. Against published barriers of 12 compound contacts on Si and Ge, half of them sputtered nitrides and most with one reading, it was 0.30 eV off (root mean square). The difference between two contacts was 0.36 eV off, which is worse than the 0.26 eV of predicting none, and had the right sign in only 7 of 18 pairs that differ by 0.2 eV or more. Three of the nitrides, including the worst miss, had an amorphous layer at the interface, which the calculation lacks, but it fails without them too. SiGe and interface energies are unchecked. So these values are this method's, and aren't known to be a real contact's.", "properties": {}}, "notes": ["every interface is clean and at 0 K; the search lets the outer 3 to 4 Å of each crystal mix, which for a reactive metal can take up most or all of the contact, as that may be only 11 Å thick", "the search is short and can miss the lowest arrangement, and the barriers have no image lowering or band bending", "the k-mesh is shifted to leave out the zone's centre, so states at a band's very edge aren't sampled; a negative barrier means that the Fermi level lies in the band, and its size is rough", "VASP supplied the band edges' small steps from the k-mesh to the true extrema, and the spin–orbit shift", "SiGe is an ordered crystal, which stands for the alloy with equal parts"], "caution": "Some of these results are doubtful; see the notes after them.", "electron_barrier_eV": 0.2, "hole_barrier_eV": 0.83, "hse06_band_gap_eV": 1.03, "interface_energy_J_per_m2": -1.42, "interface_energy_with_no_reservoir_J_per_m2": -1.34, "values_are": "means over the cells", "cells_without_a_result": 0, "barrier_standard_error_eV": 0.14, "barrier_standard_error_is": "from the 0.14 eV by which such a contact's cells usually scatter", "chemical_potentials_against_the_elements_eV": {"Si": 0.01, "Ge": 0.01, "Mg": -0.13, "La": -0.13}, "cells": [{"contact_face": "(100)", "contact_strains_percent": [-1.5, -1.5], "area_angstrom2": 76.9, "formula": "Ge47La20Mg15Si45", "electron_barrier_eV": 0.2, "hole_barrier_eV": 0.83, "interface_energy_J_per_m2": -1.42, "rough_electron_barriers_at_the_semiconductors_upper_and_lower_faces_from_the_field_in_its_middle_eV": [0.1, 0.31], "k_mesh": [4, 4, 1], "largest_force_eV_per_angstrom": 0.091, "relaxation_settled": true, "thickest_mixed_layer_angstrom": 5.5, "contact_atoms": 35, "contact_atoms_over_3.6_angstrom_from_the_semiconductors": 2, "structure_from_the_learned_potential": {"lattice_angstrom": [[3.921, 7.841, 0.0], [-7.841, 3.921, 0.0], [2.234, 2.553, 38.972]], "species": ["Si", "Si", "Mg", "Mg", "Si", "Ge", "Mg", "La", "Mg", "Mg", "La", "Ge", "La", "Si", "La", "La", "Ge", "Ge", "Ge", "Ge", "Ge", "Si", "Si", "Si", "Si", "Si", "Ge", "Ge", "Ge", "Ge", "Ge", "Si", "Si", "Si", "Si", "Si", "Ge", "Ge", "Ge", "Ge", "Ge", "Si", "Si", "Si", "Si", "Si", "Ge", "Ge", "Ge", "Ge", "Ge", "Si", "Si", "Si", "Si", "Si", "Ge", "Ge", "Ge", "Ge", "Ge", "Si", "Si", "Si", "Si", "Si", "Ge", "Ge", "Ge", "Ge", "Ge", "Si", "Si", "Si", "Si", "Si", "Ge", "Ge", "Ge", "Ge", "Ge", "Si", "Si", "Si", "Si", "Si", "Ge", "Ge", "Ge", "Ge", "Ge", "Si", "Si", "Si", "Si", "Si", "La", "La", "La", "Mg", "Ge", "Ge", "Ge", "Mg", "La", "Ge", "Mg", "Mg", "Mg", "La", "Ge", "Si", "La", "La", "La", "La", "La", "Mg", "Mg", "Mg", "Mg", "Mg", "La", "La", "La", "La", "La"], "cartesian_positions_angstrom": [[-2.491, 2.201, -16.75], [-1.313, 7.223, -16.377], [-4.326, 4.426, -15.812], [-3.379, 10.656, -15.256], [2.358, 8.6, -14.951], [-5.362, 6.48, -14.39], [-0.322, 9.166, -14.867], [1.221, 5.511, -14.84], [-2.07, 3.531, -14.308], [0.153, 2.188, -13.277], [-2.514, 6.912, -13.4], [-3.961, 9.684, -12.777], [-5.41, 3.727, -12.55], [-0.345, 4.897, -12.513], [1.556, 7.998, -12.032], [-5.673, 7.764, -11.231], [-0.258, 6.188, -10.472], [0.062, 1.408, -10.494], [-3.811, 5.284, -10.47], [-3.866, 10.504, -10.374], [-3.817, 2.494, -10.396], [1.872, 6.011, -9.109], [-2.03, 5.806, -8.975], [-1.897, 9.912, -9.064], [-5.823, 5.684, -9.033], [-1.881, 1.968, -9.062], [-2.019, 7.863, -7.716], [-5.866, 7.829, -7.757], [1.897, 7.885, -7.605], [-1.87, 3.888, -7.587], [-5.876, 3.873, -7.502], [-0.076, 7.849, -6.258], [-3.866, 3.908, -6.221], [-3.94, 7.858, -6.284], [-0.042, -0.001, -6.219], [0.075, 3.919, -6.248], [-3.921, 1.96, -4.852], [-3.921, 5.881, -4.852], [-3.921, 9.802, -4.852], [0.0, 1.96, -4.852], [0.0, 5.881, -4.852], [1.96, 5.881, -3.465], [-1.96, 1.96, -3.465], [-1.96, 5.881, -3.465], [-1.96, 9.802, -3.465], [-5.881, 5.881, -3.465], [1.96, 7.841, -2.079], [-1.96, 3.921, -2.079], [-1.96, 7.841, -2.079], [-5.881, 3.921, -2.079], [1.96, 3.921, -2.079], [-3.921, 7.841, -0.693], [0.0, 0.0, -0.693], [0.0, 3.921, -0.693], [0.0, 7.841, -0.693], [-3.921, 3.921, -0.693], [-3.921, 9.802, 0.693], [0.0, 1.96, 0.693], [0.0, 5.881, 0.693], [-3.921, 1.96, 0.693], [-3.921, 5.881, 0.693], [-1.96, 5.881, 2.079], [-1.96, 9.802, 2.079], [-5.881, 5.881, 2.079], [1.96, 5.881, 2.079], [-1.96, 1.96, 2.079], [-1.96, 7.841, 3.465], [-5.881, 3.921, 3.465], [1.96, 3.921, 3.465], [1.96, 7.841, 3.465], [-1.96, 3.921, 3.465], [0.0, 3.921, 4.852], [0.0, 7.841, 4.852], [-3.921, 3.921, 4.852], [-3.921, 7.841, 4.852], [0.0, 0.0, 4.852], [-0.07, 5.888, 6.249], [-3.848, 1.951, 6.225], [-3.915, 5.88, 6.286], [-3.977, 9.81, 6.196], [0.058, 1.952, 6.256], [-1.963, 9.769, 7.466], [1.89, 5.935, 7.589], [-1.875, 1.901, 7.658], [-5.856, 5.869, 7.721], [-1.989, 5.902, 7.746], [-5.9, 3.759, 8.952], [-5.832, 7.953, 8.992], [-2.07, 7.983, 9.037], [-1.945, 3.854, 9.046], [1.877, 7.796, 9.11], [-3.92, 10.941, 10.387], [-3.988, 3.348, 10.395], [-0.191, 8.598, 10.46], [0.104, 4.2, 10.479], [-3.984, 8.485, 10.544], [-5.751, 5.852, 11.296], [-2.107, 5.954, 11.502], [-1.559, 1.824, 11.621], [1.324, 6.313, 11.851], [-3.652, 11.419, 12.745], [-0.486, 8.282, 12.96], [0.423, 3.996, 13.03], [-4.738, 3.134, 13.063], [-4.06, 8.605, 13.909], [-3.7, 5.471, 14.23], [1.943, 7.987, 14.512], [-0.678, 6.124, 14.582], [-1.832, 3.286, 14.624], [-6.667, 5.33, 15.048], [3.94, 6.57, 16.462], [0.127, 4.17, 16.454], [-4.982, 7.646, 17.704], [0.932, 6.972, 17.465], [-1.018, 9.336, 16.354], [-0.945, 1.559, 17.566], [-2.705, 5.201, 17.166], [-5.692, 4.374, 18.662], [-0.05, 4.452, 19.379], [-2.034, 7.734, 19.535], [3.787, 6.451, 19.286], [-3.557, 2.09, 19.41], [-5.022, 8.371, 22.089], [0.943, 7.236, 21.17], [-1.965, 10.192, 21.915], [-0.045, 1.815, 21.364], [-3.079, 4.841, 20.979]]}, "structure_relaxed_in_r2scan": {"lattice_angstrom": [[3.921, 7.841, 0.0], [-7.841, 3.921, 0.0], [2.252, 2.511, 39.053]], "species": ["Si", "Si", "Mg", "Mg", "Si", "Ge", "Mg", "La", "Mg", "Mg", "La", "Ge", "La", "Si", "La", "La", "Ge", "Ge", "Ge", "Ge", "Ge", "Si", "Si", "Si", "Si", "Si", "Ge", "Ge", "Ge", "Ge", "Ge", "Si", "Si", "Si", "Si", "Si", "Ge", "Ge", "Ge", "Ge", "Ge", "Si", "Si", "Si", "Si", "Si", "Ge", "Ge", "Ge", "Ge", "Ge", "Si", "Si", "Si", "Si", "Si", "Ge", "Ge", "Ge", "Ge", "Ge", "Si", "Si", "Si", "Si", "Si", "Ge", "Ge", "Ge", "Ge", "Ge", "Si", "Si", "Si", "Si", "Si", "Ge", "Ge", "Ge", "Ge", "Ge", "Si", "Si", "Si", "Si", "Si", "Ge", "Ge", "Ge", "Ge", "Ge", "Si", "Si", "Si", "Si", "Si", "La", "La", "La", "Mg", "Ge", "Ge", "Ge", "Mg", "La", "Ge", "Mg", "Mg", "Mg", "La", "Ge", "Si", "La", "La", "La", "La", "La", "Mg", "Mg", "Mg", "Mg", "Mg", "La", "La", "La", "La", "La"], "cartesian_positions_angstrom": [[-2.495, 2.222, -16.748], [-1.361, 7.226, -16.399], [-4.306, 4.442, -15.839], [-3.39, 10.656, -15.243], [2.338, 8.633, -14.948], [-5.391, 6.502, -14.433], [-0.343, 9.185, -14.871], [1.192, 5.572, -14.832], [-2.146, 3.538, -14.258], [0.138, 2.218, -13.317], [-2.548, 6.931, -13.456], [-3.973, 9.661, -12.772], [-5.392, 3.756, -12.593], [-0.366, 4.891, -12.487], [1.535, 8.005, -12.086], [-5.701, 7.785, -11.255], [-0.207, 6.192, -10.457], [0.075, 1.365, -10.475], [-3.825, 5.274, -10.438], [-3.844, 10.472, -10.388], [-3.822, 2.532, -10.4], [1.89, 5.977, -9.068], [-2.004, 5.802, -8.98], [-1.878, 9.904, -9.044], [-5.816, 5.686, -8.996], [-1.886, 1.968, -9.064], [-2.003, 7.851, -7.709], [-5.856, 7.817, -7.714], [1.906, 7.883, -7.612], [-1.877, 3.887, -7.587], [-5.879, 3.863, -7.492], [-0.061, 7.847, -6.255], [-3.867, 3.906, -6.215], [-3.921, 7.85, -6.271], [-0.042, -0.0, -6.214], [0.061, 3.918, -6.236], [-3.921, 1.96, -4.852], [-3.921, 5.881, -4.852], [-3.921, 9.802, -4.852], [0.0, 1.96, -4.852], [0.0, 5.881, -4.852], [1.96, 5.881, -3.465], [-1.96, 1.96, -3.465], [-1.96, 5.881, -3.465], [-1.96, 9.802, -3.465], [-5.881, 5.881, -3.465], [1.96, 7.841, -2.079], [-1.96, 3.921, -2.079], [-1.96, 7.841, -2.079], [-5.881, 3.921, -2.079], [1.96, 3.921, -2.079], [-3.921, 7.841, -0.693], [0.0, 0.0, -0.693], [0.0, 3.921, -0.693], [0.0, 7.841, -0.693], [-3.921, 3.921, -0.693], [-3.921, 9.802, 0.693], [0.0, 1.96, 0.693], [0.0, 5.881, 0.693], [-3.921, 1.96, 0.693], [-3.921, 5.881, 0.693], [-1.96, 5.881, 2.079], [-1.96, 9.802, 2.079], [-5.881, 5.881, 2.079], [1.96, 5.881, 2.079], [-1.96, 1.96, 2.079], [-1.96, 7.841, 3.465], [-5.881, 3.921, 3.465], [1.96, 3.921, 3.465], [1.96, 7.841, 3.465], [-1.96, 3.921, 3.465], [0.0, 3.921, 4.852], [0.0, 7.841, 4.852], [-3.921, 3.921, 4.852], [-3.921, 7.841, 4.852], [0.0, 0.0, 4.852], [-0.051, 5.885, 6.25], [-3.86, 1.955, 6.227], [-3.914, 5.877, 6.275], [-3.981, 9.811, 6.198], [0.04, 1.956, 6.246], [-1.976, 9.782, 7.465], [1.903, 5.921, 7.604], [-1.888, 1.914, 7.657], [-5.864, 5.879, 7.677], [-1.974, 5.907, 7.713], [-5.929, 3.776, 8.939], [-5.794, 7.932, 8.998], [-2.028, 7.997, 9.021], [-1.901, 3.869, 9.047], [1.875, 7.805, 9.127], [-3.927, 10.932, 10.391], [-3.98, 3.377, 10.328], [-0.17, 8.728, 10.409], [0.155, 4.198, 10.476], [-3.943, 8.488, 10.513], [-5.768, 5.832, 11.26], [-2.11, 5.941, 11.416], [-1.495, 1.842, 11.599], [1.33, 6.28, 11.89], [-3.626, 11.382, 12.751], [-0.442, 8.252, 12.88], [0.449, 3.992, 13.068], [-4.728, 3.102, 13.002], [-3.904, 8.55, 13.833], [-3.69, 5.425, 14.173], [1.938, 7.962, 14.548], [-0.69, 6.149, 14.594], [-1.838, 3.301, 14.64], [-6.634, 5.342, 14.998], [3.86, 6.565, 16.426], [0.102, 4.156, 16.434], [-5.0, 7.665, 17.721], [0.848, 6.961, 17.533], [-1.064, 9.431, 16.364], [-0.949, 1.548, 17.573], [-2.736, 5.255, 17.146], [-5.688, 4.448, 18.722], [-0.08, 4.406, 19.386], [-2.062, 7.738, 19.57], [3.822, 6.456, 19.263], [-3.588, 2.086, 19.439], [-5.006, 8.216, 22.078], [0.926, 7.178, 21.201], [-2.017, 10.167, 21.948], [-0.11, 1.832, 21.424], [-3.076, 4.838, 21.055]]}}], "notes_on_the_results": {"notes": ["at electron barriers under 0.13 eV the Fermi level is inside r²SCAN's own conduction band, whose electrons may hold the barrier up", "in its cell the two crystals have mixed, so the interface isn't abrupt: the barrier there is that of the mixed layer found, and not of the contact's own crystal and face, and the interface energy includes the heat of that reaction, as far as this thin cell and short search let it go", "the search could add or remove atoms at the chemical potentials given, as if from a reservoir, and the interface energy includes what that gained; had the two crystals been their only source, with pure elements left over, the same cells would give −1.34 J/m², or less if those elements reacted in turn"]}, "run_times": ["structure search with the learned potential PET-MAD, 2 runs (98 to 127 atoms): 391 to 481 s each on 16 vCPUs (AMD EPYC).", "r²SCAN relaxation in our DFT code (127 atoms): 98 s on 16 vCPUs (AMD EPYC).", "r²SCAN single point in our DFT code (127 atoms): 745 s on 16 vCPUs (AMD EPYC)."]}